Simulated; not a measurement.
{"formula": "PrAu3Al7", "space_group": "R-3c", "property": "plasma frequency and Fermi velocity", "method": {"name": "r²SCAN", "program": "Our DFT code and BoltzTraP2 26.3.1", "known_error": "In our tests on 28 metals, its plasma frequencies missed the measured ones by 13% in the median and were mostly too high, most of all in the magnets Fe and FeSn, at 1.7 and 2.6 times the measured."}, "notes": ["BoltzTraP2 interpolated the bands from 65 irreducible k-points. The sums over the Fermi surface are at 300 K, without spin–orbit coupling. The plasma frequency is Drude's, unscreened. All electrons are taken to have one mean free path λ, which isn't calculated. Correlations that make electrons heavier are left out.", "The remaining notes are on the crystal's structure and ground state.", "Pr is calculated as trivalent, with its 4f electrons held in the core, so their moment and levels are left out. Its PAW file is pslibrary's, regenerated with an added f projector that was set by agreement with VASP.", "The ground state's values with spin–orbit coupling are our DFT code's without it, plus the changes that VASP finds in r²SCAN, since our DFT code can't add it with our PAW files that hold 4f electrons in the core."], "structure": {"cell": {"a": 8.126, "c": 21.129}, "sites": [["Pr", "6b", 0, 0, 0], ["Au", "18e", 0.3218, 0, 0.25], ["Al", "6a", 0, 0, 0.25], ["Al", "36f", 0.0098, 0.2038, 0.1371]], "relaxed_in": "r²SCAN", "starting_structure": "a measured one from the Crystallography Open Database"}, "values": {"plasma_frequency_eV": 3.58, "rms_fermi_velocity_1e5_m_per_s": 7.11, "resistivity_times_mean_free_path_1e-16_ohm_m2": 28.4, "lowest_plasma_frequency_eV": 2.15, "highest_plasma_frequency_eV": 4.11, "resistivity_times_mean_free_path_along_best_axis_1e-16_ohm_m2": 22.0, "resistivity_times_mean_free_path_along_worst_axis_1e-16_ohm_m2": 67.7}, "ground_state": {"method": "r²SCAN", "program": "our DFT code", "energy_above_hull_meV_per_atom": 19, "magnetic_order_without_4f_moments": "none"}, "notes_on_the_results": {"notes": ["The plasma frequency is 4.11 eV in the ab plane and 2.15 along c, with a root mean square of 3.58. On their own k-mesh, these sums have 0.18 states per eV and atom at the Fermi level.", "The resistivity times λ is 22.0 × 10⁻¹⁶ Ω m² in the ab plane and 67.7 along c, with a harmonic mean of 28.4."]}, "run_times": {"this_property": ["Our DFT code, r²SCAN single point with band energies, 3 runs (22 atoms, 5×5×5 k-mesh): from 15 s (bands at 32 k-points) to 38 s (bands at 320 k-points) on 16 vCPUs (AMD EPYC), summing to 69 s.", "BoltzTraP2, band interpolation and Boltzmann transport, 2 runs (22 atoms, 5 bands): 4 s (65 irreducible k-points) and 5 s (32 irreducible k-points) on 4 vCPUs (Intel Xeon).", "Together these used 19 vCPU-minutes."]}}